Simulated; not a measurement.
{"formula": "MoN2", "space_group": "P6_3/mmc", "property": "doping limits", "method": {"name": "r²SCAN supercells of the charged native defects, at one k-point, corrected for their size, and set against HSE06's band edges", "program": "VASP 6.6.1, with our DFT code for the band edges and the permittivity, and pydefect 0.10.1 for the correction", "known_error": "Where two crystals' limits differed by 0.75 eV or more, the one with the lower value had reached the higher measured carrier density in 26 of 26 p-type pairs, mostly against three oxides, and 36 of 47 n-type ones, and in wide gaps the limits can be too hopeful by 0.7 eV or more."}, "notes": ["A limit is the Fermi level at which the first of these native defects costs nothing, and says nothing of whether a dopant dissolves or is shallow.", "The remaining notes are on the crystal's structure and ground state.", "The gap in r²SCAN is typically 20 to 30% too narrow, by our tests."], "caution": "Some of these results are doubtful; see the notes after them.", "values": {"host_band_gap_eV": 1.58, "p_type_limit_above_valence_band_eV": -1.81, "n_type_limit_below_conduction_band_eV": -0.63, "growth_for_these_limits": "the only one that competing phases leave"}, "structure": {"cell": {"a": 2.912, "c": 7.715}, "sites": [["Mo", "2c", "1/3", "2/3", 0.25], ["N", "4e", 0, 0, 0.0893]], "relaxed_in": "r²SCAN", "starting_structure": "a calculated one from the Open Quantum Materials Database"}, "ground_state": {"method": "r²SCAN", "program": "our DFT code", "energy_above_hull_meV_per_atom": 32, "magnetic_order": "none"}, "notes_on_the_results": {"notes": ["The limits are from vacancies of Mo and N; the vacancy of a whole N₂ group; interstitial Mo and N; the antisites Mo on N and N on Mo. Net charges are in brackets, with any spin. The elements' usual charges are no guide here, so each is taken with its electrons paired at growing charges of both signs, up to one that is too great for it, and beyond 4 only as far as its ions' full charges lead. Unpaired electrons are tried where one of those states has a level for them. A listed state needn't be the defect's stable one anywhere in the gap, and at a high charge may include carriers that the host traps beside it. A defect that rebuilds its bonds in a way that wasn't calculated may cost less, which would make a limit too hopeful. No group was calculated as an interstitial. The supercell has 72 atoms, and its images lie 9.7 Å apart. There, at one mean-value k-point, away from Γ, VASP relaxed 111 defect structures with PBEsol, and then, with r²SCAN, each defect's best at each charge that it held. A relaxation stops, often at its first step in the second functional, once it is predicted to gain under 4 meV more in the first or 8 meV in the second, and that gain is counted. One that runs out of steps may have up to 50 meV left. The size correction (after Kumagai and Oba) uses a static permittivity of 13.0 to 17.4 by axis.", "Aligned by the mean electrostatic potential, HSE06's valence-band top lies 0.30 eV below r²SCAN's, and its conduction-band bottom 0.06 eV above r²SCAN's, whose gap is 1.23 eV with the supercell's settings. The chemical potentials are bounded by the crystal's competing phases, calculated in our DFT code with r²SCAN at 0 K, and by N₂ at 1000 K and 1 bar, with free energies from CODATA and the NIST-JANAF tables. Any lower form of its own formula is ignored. These energies put the crystal 27 meV per atom above its competing phases of other formulas, which is within the functional's error, so it is taken as level with them, which narrows the chemical potentials' range or fixes them.", "p-type limit: −1.81 eV, counted from the valence-band top into the gap, and so inside the band. Only with the Fermi level there would interstitial Mo (5+, spin 1/2) cost nothing. This is with chemical potentials, counted from the elements at 0 K, of −1.31 eV for Mo and 0.00 eV for N, in equilibrium with solid Mo₅N₆ (structure by analogy). By these energies the crystal can't form from N₂ at 1000 K and 1 bar (−1.03 eV for N). The limit depends on how stable solid Mo₅N₆ really is, for which only a predicted structure was used.", "In that growth, with the Fermi level at the valence-band top, the formation energies, in the order in which the donors would pin it, are 9.07 eV for interstitial Mo (5+, spin 1/2), 12.51 eV for interstitial Mo (6+), 8.51 eV for interstitial Mo (4+, spin 1), 2.17 eV for the N vacancy (+), 7.70 eV for interstitial N (3+), 7.85 eV for interstitial Mo (3+, spin 1/2), 5.25 eV for the N₂ vacancy (2+), 8.53 eV for Mo on N (3+), 7.29 eV for interstitial Mo (2+), 8.18 eV for Mo on N (2+, spin 1/2), 4.76 eV for the N₂ vacancy (+, spin 1/2), 6.00 eV for interstitial N (+), 7.89 eV for N on Mo (+), 8.11 eV for Mo on N (+) and 8.38 eV for interstitial Mo (+, spin 1/2). Where a defect costs more at a greater charge, by these energies it never takes that charge with the Fermi level in the gap. Interstitial Mo (5+, spin 1/2) has 6 N at 1.94 to 2.26 Å, and one Mo atom has moved 1.3 Å away from it.", "n-type limit: −0.63 eV, counted from the conduction-band bottom into the gap, and so inside the band. Only with the Fermi level there would the N vacancy (3−) cost nothing. This is in the same growth.", "In that growth, with the Fermi level at the conduction-band bottom, the formation energies, in the order in which the acceptors would pin it, are 1.90 eV for the N vacancy (3−), 1.49 eV for the N vacancy (2−, spin 1/2), 3.00 eV for the Mo vacancy (4−), 3.12 eV for the Mo vacancy (3−, spin 1/2), 5.49 eV for the N₂ vacancy (5−, spin 1/2), 4.49 eV for the N₂ vacancy (4−), 4.04 eV for the N₂ vacancy (3−, spin 1/2), 7.91 eV for N on Mo (5−), 1.61 eV for the N vacancy (−), 3.55 eV for the Mo vacancy (2−), 7.14 eV for N on Mo (4−, spin 1/2), 3.88 eV for the N₂ vacancy (2−), 6.39 eV for N on Mo (3−), 9.19 eV for Mo on N (3−), 6.13 eV for N on Mo (2−, spin 1/2), 4.07 eV for the N₂ vacancy (−, spin 1/2), 4.30 eV for the Mo vacancy (−, spin 1/2), 8.63 eV for Mo on N (2−, spin 1/2), 6.07 eV for interstitial N (−), 12.58 eV for interstitial Mo (2−), 6.52 eV for N on Mo (−), 8.18 eV for Mo on N (−) and 12.42 eV for interstitial Mo (−, spin 1/2). Where a defect costs more at a greater charge, by these energies it never takes that charge with the Fermi level in the gap. Around the N vacancy (3−), its nearest N (at first 1.38 Å away) moves about 0.05 Å outwards.", "The Mo vacancy (2+), the Mo vacancy (+), the N vacancy (3+), the N vacancy (2+), the N₂ vacancy (4+), the N₂ vacancy (3+), interstitial N (2+), Mo on N (5+), Mo on N (4+), N on Mo (3+) and N on Mo (2+) are left out, since each doesn't hold that charge here, and takes electrons from the valence band or from distant atoms. The Mo vacancy (6−), the Mo vacancy (5−), interstitial Mo (4−), interstitial Mo (3−), interstitial N (3−), interstitial N (2−), N on Mo (7−) and N on Mo (6−) are left out, since each doesn't hold that charge here, and gives electrons to the conduction band or to distant atoms. Whether a defect holds a charge was tested only in PBEsol or r²SCAN, so a state that is left out might be held with the Fermi level between r²SCAN's band edge and HSE06's. Both limits lie beyond r²SCAN's own band edges, so such a state could pin the Fermi level sooner. A hole or an electron in a wide orbital that is made of a band's own states is taken to move with that band's edge from r²SCAN to HSE06. The formation energies above include that change, which is 0.59 eV for the N₂ vacancy (2+), 0.30 eV for the N₂ vacancy (+, spin 1/2), 0.06 eV for interstitial Mo (+, spin 1/2), 0.59 eV for interstitial N (3+), 0.59 eV for N on Mo (+), 0.17 eV for the N₂ vacancy (5−, spin 1/2), 0.11 eV for interstitial Mo (2−), 0.11 eV for Mo on N (3−), 0.06 eV for Mo on N (2−, spin 1/2), 0.11 eV for N on Mo (5−) and 0.11 eV for N on Mo (4−, spin 1/2). Far inside a band, a charge state that wasn't calculated can form first. So may one that the defect doesn't hold at the band's edge. Such a limit can therefore be too hopeful, by up to about 1 eV."]}, "run_times": {"this_property": ["Our DFT code, r²SCAN single point (6 atoms, 192 k-points): 5 s on 4 vCPUs (AMD EPYC).", "Our DFT code, HSE06 single point (6 atoms, 324 k-points): 10 s on 16 vCPUs (AMD EPYC).", "Our DFT code, r²SCAN single point with band energies (6 atoms, 400 k-points, bands at 4 k-points): 5 s on 4 vCPUs (AMD EPYC).", "Our DFT code, r²SCAN DFPT Γ-point phonons, permittivity and Born charges with their ground state (6 atoms, 484 k-points, further k-points of its own for the field's response): 13 s on 16 vCPUs (AMD EPYC).", "pydefect, finite-size charge corrections, 160 runs: 2 to 3 s each on 4 vCPUs, summing to 5.5 min.", "Its runs, timed or not, include those on the perfect crystal, and any on an element, but not those behind its hull of competing phases."]}}